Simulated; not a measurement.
{"formula": "Y4NBr3Cl2", "space_group": "C2/m", "property": "Bader charges", "method": {"name": "r²SCAN+rVV10, with Bader's analysis of the density", "program": "our DFT code", "known_error": "In our tests on over 100 crystals, our DFT code's and VASP's mean charges of an element differed by 0.01 e in the median, and by about 0.3 e at most, in perchlorates, where our DFT code's match a calculation with all the electrons."}, "notes": ["Sites are numbered by element in the order of the structure's list, and are given only where an element's atoms differ by 0.05 e or more.", "A Bader charge is not an oxidation state: in a salt it's usually smaller, and in an alloy it also counts how the atoms share the space.", "Our own script averages the atoms' charges, and gives any maximum of the density on a bond between two like atoms of a non-metal or metalloid to those atoms.", "Electrons between the atoms, as in an electride, count as an atom's unless the density has a maximum there."], "caution": "The crystal's structure or ground state is in some doubt; see the notes after the results.", "structure": {"cell": {"a": 17.022, "b": 3.694, "c": 7.864, "beta": 103.8}, "sites": [["Y", "4i", 0.1412, 0, 0.0761], ["Y", "4i", 0.5006, 0, 0.2012], ["N", "2a", 0, 0, 0], ["Br", "2c", 0, 0, 0.5], ["Br", "4i", 0.3279, 0, 0.1844], ["Cl", "4i", 0.337, 0, 0.6624]], "relaxed_in": "r²SCAN+rVV10", "starting_structure": "a calculated one from the Open Quantum Materials Database"}, "values": {"mean_charges_e": {"Y": 1.57, "N": -2.2, "Br": -0.82, "Cl": -0.81}, "charges_of_unlike_sites_e": {"Y1": 1.61, "Y2": 1.53}, "mean_basin_volumes_Å3": {"Y": 16.2, "N": 16.8, "Br": 32.8, "Cl": 30.0}}, "ground_state": {"method": "r²SCAN+rVV10", "program": "our DFT code", "energy_above_hull_meV_per_atom": 43, "magnetic_order": "none"}, "notes_on_the_results": {"notes": ["The remaining notes are on the crystal's structure and ground state.", "The ground state's bands, in r²SCAN+rVV10, touch or overlap only slightly, and that functional can close a real gap."]}, "run_times": {"this_property": ["Our DFT code, r²SCAN+rVV10 single point with Bader charges (10 atoms, 392 k-points): 18 s on 16 vCPUs (Intel Xeon)."]}}